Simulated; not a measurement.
{"material": "amorphous SiO₂/largely crystalline HfO₂ with an oxide layer of 75% Gd and 25% Dy", "family": "dipole layers between amorphous silica and largely crystalline hafnia", "design": {"dopant": "Dy", "codopant": "Gd", "share": 75}, "added_cations_1e14_per_cm2": {"Dy": 1.81, "Gd": 5.44}, "method": "Learned potentials made this structure. NEP89 quenched the two films, and PET-MAD relaxed them, and then, with every mass set to 25 u, melted the middle of the stack at 5000 K, held it at 3200 K for 4.5 ps, cooled it to 1400 K in 9 ps and then to 100 K, and relaxed it. r²SCAN in VASP at 420 eV (PAW, Γ point, dipole correction) then relaxed it for up to 12 steps, towards 0.12 eV/Å. Atoms tagged 0 stayed where the potentials put them, and those tagged 2 moved as one body. A threshold shift is the vacuum step of a blank, which is the same stack with a layer of HfO₂, less this stack's. The learned potential is poor for open 4f shells, so it melted Y in place of Dy, and only the DFT relaxation tells the two apart. There Dy is trivalent, with its 4f electrons held in the core, so their levels are left out of the gap. The learned potential is poor for open 4f shells, so it melted Y in place of Gd, and only the DFT relaxation tells the two apart. There Gd is trivalent, with its 4f electrons held in the core, so their levels are left out of the gap. Our DFT code has no PAW file of Eu, Gd or Yb with 4f in the core, so VASP calculated these cells. The undoped ones are our DFT code's.", "check_against_measurements": "This method missed its check: for six elements, differences between mean shifts were 0.32 V off, where 0.25 was allowed and predicting no change gives 0.44. That supports a large change's direction, and not its size. The other quantities are unchecked. Measured with Dy alone, in other stacks: about −0.25 V from a 1 nm cap, of which an unknown share reached the interface (Van Elshocht et al., Journal of Vacuum Science and Technology B 27, 209, 2009). Measured with Gd alone, in other stacks: about −0.35 V from a cap of unknown dose, though +0.11 V without the gate's silicon overlayer (Caraveo-Frescas et al., Applied Physics Letters, 2012).", "limits": "There is no silicon channel, gate metal or fixed charge, and the layer was put at the interface by hand. The potentials have no explicit long-range electrostatics. PET-MAD's energies favour large dipoles more than r²SCAN's do, so it probably exaggerates differences between layers. The slab's free faces can set its gap. The melt's height is fixed by an assumed volume for each oxide, which the added thickness mostly repeats.", "note": "This is one small glass. Its step scatters from glass to glass by 0.6 to 1.2 V, depending on the layer, so only the mean of many is a prediction. A state's shares are of its weight inside VASP's PAW spheres, and another division would give other shares.", "caution": "Some of these results are doubtful; see the notes after them.", "zero_of_the_shifts": "The blank only adds HfO₂ to HfO₂, which should shift nothing, yet its vacuum step lies 0.26 ± 0.05 V from that of the stack with no layer, for an unknown cause. So the zero of these shifts is unsure by about that much, and those from the blank were mostly more negative than the measured ones.", "threshold_shift_of_all_cells_V": {"mean": -0.475, "standard_error": 0.069, "cells": 128, "mean_from_the_stack_with_no_layer": -0.21}, "r2SCAN": {"vacuum_step_hafnia_less_silica_eV": -0.844, "slab_gap_eV": 3.903, "highest_filled_state_shares": {"O": 0.96, "Si": 0.0, "Hf": 0.01, "Gd": 0.02, "Dy": 0.01}, "lowest_empty_state_shares": {"O": 0.16, "Si": 0.0, "Hf": 0.58, "Gd": 0.25, "Dy": 0.02}, "threshold_shift_V": 0.07, "largest_force_left_eV_per_angstrom": 0.273, "dopants": {"Dy": {"effective_coordination_number": 4.84, "oxygen_bond_angstrom": 2.235, "share_of_its_oxygens_on_Si": 0.2, "share_of_its_oxygens_on_Hf": 0.7}, "Gd": {"effective_coordination_number": 4.98, "oxygen_bond_angstrom": 2.275, "share_of_its_oxygens_on_Si": 0.43, "share_of_its_oxygens_on_Hf": 0.48}}, "Si_O_Si_bridges": 44, "oxygens_on_one_Si": 8, "O_O_bonds": 0}, "structure_from_the_learned_potentials": {"cell_angstrom": [10.5, 10.5, 29.0], "elements": "O O O O O O Si O O O O Si O Si O O O O O O Si Si O O O Si O O Si Si O O Si O O O Si Si O O O Si O Si O Si O O O O O Si Si Si O O Si Si O Si O Si O Si O O O Si O O O Si O O O Hf O O O Hf Hf Hf O O O Hf Hf O O O O O O O O O O O Hf O O Hf O Hf O Hf O O Hf Hf O O Hf O O Hf Hf Hf O O O O O Hf Hf Hf O O O O O O Hf O O O Hf Hf O O Hf Hf O O Gd O Gd Gd O Dy Dy Gd O O O O Gd O O O Gd O O O", "tags": "10001101011011010100010001101011110100110100101110011000110110110010001012112222121121221212222111111221211221212112211222212111121221121112221211111111111111111111", "positions_angstrom": [[9.849, 7.2, 13.317], [0.661, 9.747, 8.033], [6.392, 0.08, 5.768], [7.056, 6.276, 7.658], [6.815, 2.874, 11.56], [7.858, 4.165, 13.493], [3.548, 4.322, 8.28], [1.742, 0.718, 12.941], [1.014, 5.761, 5.41], [2.328, 8.62, 9.917], [3.612, 9.521, 12.157], [2.032, 4.522, 5.709], [4.159, 7.183, 11.254], [6.268, 10.01, 9.648], [0.21, 8.219, 5.915], [8.536, 2.201, 9.364], [8.786, 9.761, 6.758], [3.899, 5.288, 9.53], [6.623, 9.384, 8.183], [3.448, 2.837, 8.927], [7.683, 5.137, 8.589], [3.721, 8.655, 10.778], [4.848, 4.446, 7.311], [6.923, 8.059, 5.833], [3.56, 4.6, 5.057], [10.302, 6.207, 9.46], [5.535, 5.137, 11.92], [0.083, 6.417, 7.822], [1.676, 9.982, 9.285], [8.781, 2.547, 7.783], [7.166, 9.439, 10.866], [2.929, 4.975, 11.936], [2.253, 9.651, 13.012], [2.355, 9.366, 14.585], [0.452, 0.403, 5.655], [1.681, 2.804, 11.189], [10.4, 6.648, 6.212], [6.131, 1.59, 6.336], [0.905, 5.138, 10.048], [9.249, 9.347, 12.258], [1.228, 3.154, 5.26], [1.403, 4.384, 11.431], [7.602, 1.926, 6.895], [0.953, 1.858, 6.221], [10.296, 7.477, 10.512], [5.069, 4.354, 5.704], [8.747, 5.736, 9.644], [4.852, 9.325, 9.903], [6.677, 4.041, 9.337], [2.431, 1.623, 6.831], [10.278, 2.245, 7.275], [0.882, 1.459, 11.671], [7.055, 2.554, 10.009], [3.51, 1.493, 8.023], [5.62, 2.829, 5.384], [5.017, 1.381, 7.489], [7.638, 9.718, 12.393], [6.436, 3.94, 12.715], [8.871, 6.285, 5.725], [4.204, 5.595, 11.078], [0.964, 0.374, 10.436], [7.275, 6.494, 6.066], [5.35, 3.506, 13.845], [10.253, 8.094, 12.016], [2.263, 4.556, 7.321], [8.531, 4.134, 7.651], [6.25, 1.15, 9.737], [10.399, 9.663, 6.588], [6.222, 5.468, 5.312], [3.064, 0.186, 8.832], [9.97, 1.822, 12.24], [7.186, 9.444, 6.647], [1.207, 9.238, 19.862], [4.002, 10.217, 23.93], [3.438, 8.556, 18.358], [7.639, 8.144, 18.906], [9.238, 2.571, 21.929], [7.498, 7.777, 23.885], [7.504, 10.22, 23.933], [5.749, 3.818, 23.513], [5.662, 2.46, 19.816], [7.501, 1.16, 22.408], [9.149, 4.3, 18.984], [9.943, 5.012, 16.497], [3.999, 2.524, 23.88], [0.323, 10.39, 18.636], [4.004, 6.404, 22.407], [9.251, 0.04, 22.119], [1.712, 6.635, 17.938], [3.998, 4.968, 23.938], [6.343, 6.704, 17.884], [2.244, 2.564, 21.928], [0.504, 4.964, 23.943], [9.246, 7.818, 21.927], [5.753, 0.041, 22.116], [7.666, 9.137, 16.672], [7.369, 1.369, 15.879], [3.334, 3.523, 15.807], [2.426, 2.53, 19.59], [6.724, 4.08, 19.604], [6.586, 4.172, 16.613], [5.754, 9.07, 23.505], [5.747, 2.568, 21.925], [1.454, 4.072, 16.317], [7.499, 4.969, 23.942], [9.177, 2.547, 19.768], [4.087, 3.74, 19.46], [0.494, 2.522, 23.883], [9.248, 3.819, 23.517], [5.657, 5.701, 19.54], [5.753, 5.289, 22.123], [4.58, 9.952, 16.338], [7.501, 6.408, 22.413], [3.966, 6.504, 20.27], [4.306, 6.945, 15.267], [2.255, 9.066, 23.506], [0.505, 6.402, 22.41], [7.569, 0.461, 17.639], [1.368, 3.864, 18.39], [2.26, 7.813, 21.921], [7.494, 2.526, 23.886], [4.008, 7.775, 23.878], [9.252, 5.292, 22.13], [2.272, 7.588, 19.76], [4.001, 1.155, 22.405], [0.049, 5.654, 18.598], [0.663, 6.384, 20.307], [6.175, 9.614, 18.785], [0.505, 1.6, 20.138], [0.509, 7.772, 23.877], [7.505, 1.47, 20.138], [2.252, 5.286, 22.12], [9.252, 9.071, 23.51], [7.232, 6.715, 20.277], [1.238, 8.605, 12.351], [0.502, 10.213, 23.936], [7.914, 5.52, 16.967], [4.303, 10.319, 18.25], [4.005, 1.172, 20.183], [2.249, 0.038, 22.117], [0.5, 1.154, 22.41], [2.25, 3.818, 23.513], [2.388, 1.104, 18.111], [5.754, 7.817, 21.921], [9.676, 5.263, 14.178], [0.882, 9.55, 16.916], [3.702, 5.12, 14.283], [9.036, 8.67, 14.901], [0.447, 4.671, 12.64], [5.52, 2.566, 15.901], [5.915, 8.346, 15.481], [2.546, 7.875, 16.321], [9.878, 0.12, 14.826], [9.339, 1.481, 18.048], [1.762, 5.709, 15.19], [7.944, 6.634, 15.377], [1.279, 0.681, 15.44], [7.398, 0.675, 12.944], [8.948, 9.655, 18.929], [7.13, 8.738, 13.64], [8.782, 1.836, 14.013], [9.066, 6.943, 18.116], [0.474, 2.757, 15.254], [5.686, 1.537, 17.976]]}, "structure_after_r2SCAN": {"cell_angstrom": [10.5, 10.5, 29.0], "elements": "O O O O O O Si O O O O Si O Si O O O O O O Si Si O O O Si O O Si Si O O Si O O O Si Si O O O Si O Si O Si O O O O O Si Si Si O O Si Si O Si O Si O Si O O O Si O O O Si O O O Hf O O O Hf Hf Hf O O O Hf Hf O O O O O O O O O O O Hf O O Hf O Hf O Hf O O Hf Hf O O Hf O O Hf Hf Hf O O O O O Hf Hf Hf O O O O O O Hf O O O Hf Hf O O Hf Hf O O Gd O Gd Gd O Dy Dy Gd O O O O Gd O O O Gd O O O", "tags": "10001101011011010100010001101011110100110100101110011000110110110010001012112222121121221212222111111221211221212112211222212111121221121112221211111111111111111111", "positions_angstrom": [[9.824, 7.281, 13.39], [0.661, 9.747, 8.033], [6.392, 0.08, 5.768], [7.056, 6.276, 7.658], [6.729, 2.824, 11.496], [7.561, 4.144, 13.44], [3.548, 4.322, 8.28], [1.582, 0.738, 12.886], [1.014, 5.761, 5.41], [2.278, 8.612, 9.895], [3.544, 9.595, 12.107], [2.032, 4.522, 5.709], [4.034, 7.19, 11.312], [6.229, 9.926, 9.655], [0.21, 8.219, 5.915], [8.522, 2.172, 9.35], [8.786, 9.761, 6.758], [3.839, 5.346, 9.489], [6.623, 9.384, 8.183], [3.448, 2.837, 8.927], [7.683, 5.137, 8.589], [3.658, 8.66, 10.767], [4.848, 4.446, 7.311], [6.923, 8.059, 5.833], [3.56, 4.6, 5.057], [10.287, 6.187, 9.443], [5.362, 5.092, 11.875], [0.083, 6.417, 7.822], [1.665, 9.988, 9.27], [8.781, 2.547, 7.783], [7.058, 9.219, 10.837], [2.756, 4.969, 11.851], [2.178, 9.706, 12.961], [2.267, 9.461, 14.543], [0.452, 0.403, 5.655], [1.568, 2.776, 11.148], [10.4, 6.648, 6.212], [6.131, 1.59, 6.336], [0.86, 5.05, 9.914], [9.22, 9.331, 12.028], [1.228, 3.154, 5.26], [1.252, 4.35, 11.342], [7.602, 1.926, 6.895], [0.953, 1.858, 6.221], [10.341, 7.384, 10.552], [5.069, 4.354, 5.704], [8.724, 5.75, 9.648], [4.79, 9.251, 9.844], [6.674, 4.009, 9.305], [2.431, 1.623, 6.831], [10.278, 2.245, 7.275], [0.732, 1.447, 11.6], [7.025, 2.495, 9.962], [3.51, 1.493, 8.023], [5.62, 2.829, 5.384], [5.017, 1.381, 7.489], [7.618, 9.577, 12.328], [6.2, 3.847, 12.614], [8.871, 6.285, 5.725], [4.054, 5.615, 11.052], [0.903, 0.367, 10.384], [7.275, 6.494, 6.066], [5.048, 3.262, 13.599], [10.229, 8.084, 12.022], [2.263, 4.556, 7.321], [8.531, 4.134, 7.651], [6.248, 1.066, 9.736], [10.399, 9.663, 6.588], [6.222, 5.468, 5.312], [3.064, 0.186, 8.832], [9.796, 1.814, 12.095], [7.186, 9.444, 6.647], [0.846, 9.192, 19.584], [3.605, 10.202, 23.585], [3.057, 8.492, 18.074], [7.414, 8.15, 18.648], [8.841, 2.555, 21.584], [7.101, 7.761, 23.54], [7.107, 10.204, 23.588], [5.352, 3.802, 23.168], [5.186, 2.524, 19.481], [7.104, 1.144, 22.063], [8.642, 4.298, 18.659], [9.618, 4.965, 16.297], [3.602, 2.509, 23.535], [-0.013, 10.328, 18.363], [3.607, 6.389, 22.062], [8.854, 0.025, 21.774], [1.342, 6.508, 17.664], [3.601, 4.952, 23.593], [6.012, 6.718, 17.61], [1.847, 2.548, 21.582], [0.107, 4.948, 23.598], [8.849, 7.802, 21.582], [5.356, 0.026, 21.77], [7.391, 9.096, 16.638], [7.059, 1.29, 15.739], [2.985, 3.358, 15.68], [1.981, 2.408, 19.305], [6.139, 4.154, 18.979], [6.173, 4.117, 16.161], [5.356, 9.054, 23.16], [5.35, 2.552, 21.58], [1.133, 4.015, 16.142], [7.102, 4.953, 23.597], [8.851, 2.529, 19.426], [3.537, 3.64, 19.239], [0.097, 2.506, 23.538], [8.851, 3.803, 23.172], [5.306, 5.85, 19.284], [5.356, 5.273, 21.778], [4.502, 9.844, 16.183], [7.104, 6.392, 22.068], [3.539, 6.479, 19.954], [4.122, 6.838, 15.025], [1.858, 9.051, 23.16], [0.108, 6.386, 22.065], [7.211, 0.464, 17.513], [0.863, 3.755, 18.202], [1.863, 7.798, 21.576], [7.096, 2.51, 23.54], [3.611, 7.759, 23.533], [8.855, 5.276, 21.785], [1.858, 7.528, 19.446], [3.604, 1.14, 22.06], [-0.344, 5.598, 18.309], [0.244, 6.363, 20.002], [5.857, 9.554, 18.667], [0.109, 1.5, 19.883], [0.112, 7.757, 23.532], [7.121, 1.576, 19.73], [1.855, 5.27, 21.775], [8.855, 9.055, 23.165], [6.953, 6.671, 19.978], [1.225, 8.593, 12.331], [0.105, 10.198, 23.591], [7.485, 5.346, 16.825], [4.085, 10.174, 18.038], [3.608, 1.094, 19.828], [1.852, 0.022, 21.772], [0.103, 1.138, 22.065], [1.853, 3.802, 23.168], [1.809, 1.024, 17.751], [5.356, 7.801, 21.576], [9.393, 5.252, 14.026], [0.355, 9.313, 16.657], [3.482, 4.965, 14.137], [9.068, 8.582, 15.206], [0.214, 4.684, 12.465], [5.176, 2.368, 15.634], [5.845, 8.154, 15.274], [2.343, 7.722, 16.028], [9.631, 0.074, 14.643], [9.03, 1.445, 17.752], [1.53, 5.62, 15.027], [7.618, 6.56, 15.3], [1.021, 0.699, 15.357], [7.232, 0.551, 12.743], [8.608, 9.704, 18.81], [7.175, 8.632, 13.597], [8.52, 1.796, 13.848], [8.765, 6.95, 17.808], [0.157, 2.761, 15.043], [5.29, 1.485, 17.741]]}, "notes_on_the_results": {"known_limit": "Where our DFT code holds a lanthanide's 4f shell in the core, it uses pslibrary's PAW files with an added f projector. That projector was set by agreement with VASP, so a repeat in VASP isn't wholly independent. "}, "run_times": ["melt and quench of 2 cells with the learned potential PET-MAD, 64 runs (164 atoms): 1,963 to 4,196 s each on 4 vCPUs (AMD EPYC, Intel Xeon).", "r²SCAN relaxation in VASP, 128 runs (164 atoms): 984 to 3,728 s each on 16 vCPUs (AMD EPYC, Intel Xeon).", "HSE06 single point in VASP, 4 runs (164 atoms): 1,331 to 1,927 s each on 16 vCPUs (AMD EPYC, Intel Xeon)."]}